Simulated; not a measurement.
{"formula": "TmHO", "space_group": "F-43m", "property": "effective masses", "method": {"name": "r²SCAN without spin–orbit coupling or phonons, as the bare bands' conductivity masses, averaged over each edge's carriers at 300 K", "program": "Our DFT code and BoltzTraP2 26.3.1", "known_error": "We have no test with 4f electrons in the core, and in our tests against HSE06 with spin–orbit coupling, r²SCAN's mean masses were 8% off for the electrons of 12 semiconductors and 13% off for the holes of nine, which were mostly too light."}, "notes": ["The distance to the next band is the least at one k-point, among the states within 0.1 eV of the edge.", "Real 4f levels, which are left out, can lie within the gap, and then take the place of a band edge.", "Coordinates of k are in the reciprocal axes of the conventional cell.", "The remaining notes are on the crystal's structure and ground state.", "Tm is calculated as trivalent, with its 4f electrons held in the core, so their moment and levels are left out. Its PAW file is pslibrary's, regenerated with an added f projector that was set by agreement with VASP.", "Tm's empty 4f level may really lie below the conduction band, and narrow the gap.", "The gap in r²SCAN is usually too narrow, unless a real 4f level lies inside it."], "values": {"electron_mass_mₑ": 0.63, "electron_density_of_states_mass_mₑ": 2.3, "effective_density_of_conduction_states_at_300_K_per_cm3": 8.7e+19, "conduction_bottom_at": "near k = (0.52, 0, 0)", "distance_to_the_next_conduction_band_eV": 3.02, "hole_mass_mₑ": 1.5, "hole_density_of_states_mass_mₑ": 6.9, "effective_density_of_valence_states_at_300_K_per_cm3": 4.6e+20, "valence_top_at": "near k = (0.38, 0.38, 0.38)", "distance_to_the_next_valence_band_eV": 2.47}, "structure": {"cell": {"a": 5.162}, "sites": [["Tm", "4a", 0, 0, 0], ["O", "4c", 0.25, 0.25, 0.25], ["H", "4d", 0.75, 0.75, 0.75]], "relaxed_in": "r²SCAN", "starting_structure": "a calculated one from the Alexandria database"}, "ground_state": {"method": "r²SCAN", "program": "our DFT code", "energy_above_hull_meV_per_atom": 0, "magnetic_order_without_4f_moments": "none"}, "run_times": {"this_property": ["Our DFT code, r²SCAN single point with band energies, 7 runs (3 atoms, 7×7×7 k-mesh): from 5 s (bands at 56 k-points) to 7 s (bands at 320 k-points) on 4 vCPUs (Intel Xeon), summing to 41 s.", "BoltzTraP2, band interpolation and Boltzmann transport (3 atoms, 2 bands, 630 irreducible k-points): 49 s on 4 vCPUs (Intel Xeon).", "Together these used 6.0 vCPU-minutes."]}}